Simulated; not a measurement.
{"formula": "GeB4O7", "space_group": "Pmn2_1", "property": "electric field gradients and quadrupole couplings", "method": {"name": "r²SCAN", "program": "dft", "known_error": "In our tests on 74 crystals, 83 quadrupole couplings of various elements lay typically 10% from the measured ones, and within 25% four times in five, though small ones can be far off."}, "notes": ["The gradients are for atoms at rest. Vzz is the tensor's principal value of largest size. A coupling is the size of eQVzz/h, for the isotope's tabulated quadrupole moment Q (Stone, IAEA, INDC(NDS)-0833, 2021). A site's number counts its element's sites in the structure's order.", "The remaining notes are on the crystal's structure and ground state.", "The gap in r²SCAN is typically 20 to 30% too narrow, by our tests."], "caution": "Some of these results are doubtful; see the notes after them.", "structure": {"cell": {"a": 10.705, "b": 4.404, "c": 4.212}, "sites": [["Ge", "2a", 0, 0.1745, 0], ["B", "4b", 0.1227, 0.6724, 0.3801], ["B", "4b", 0.2496, 0.8264, 0.8468], ["O", "2a", 0, 0.7861, 0.2727], ["O", "4b", 0.135, 0.3509, 0.2941], ["O", "4b", 0.1413, 0.7128, 0.7086], ["O", "4b", 0.2215, 0.8655, 0.2027]], "relaxed_in": "r²SCAN", "starting_structure": "a calculated one from the Alexandria database"}, "values": {"sites": {"Ge": {"Vzz_1e21_V_per_m2": -12.2, "asymmetry": 0.08, "isotope": "73Ge", "quadrupole_coupling_size_MHz": 57.7, "highest_NQR_line_MHz": 9.62}, "B1": {"Vzz_1e21_V_per_m2": 0.85, "asymmetry": 0.83, "Vzz_axis": "towards a neighbouring O", "isotope": "11B", "quadrupole_coupling_size_MHz": 0.836, "highest_NQR_line_MHz": 0.463}, "B2": {"Vzz_1e21_V_per_m2": -0.93, "asymmetry": 0.53, "Vzz_axis": "towards a neighbouring O", "isotope": "11B", "quadrupole_coupling_size_MHz": 0.917, "highest_NQR_line_MHz": 0.48}, "O1": {"Vzz_1e21_V_per_m2": -11.8, "asymmetry": 0.37, "isotope": "17O", "quadrupole_coupling_size_MHz": 7.32, "highest_NQR_line_MHz": 2.14}, "O2": {"Vzz_1e21_V_per_m2": -10.9, "asymmetry": 0.4, "isotope": "17O", "quadrupole_coupling_size_MHz": 6.78, "highest_NQR_line_MHz": 1.97}, "O3": {"Vzz_1e21_V_per_m2": 10.2, "asymmetry": 0.5, "isotope": "17O", "quadrupole_coupling_size_MHz": 6.29, "highest_NQR_line_MHz": 1.81}, "O4": {"Vzz_1e21_V_per_m2": -12.4, "asymmetry": 0.15, "isotope": "17O", "quadrupole_coupling_size_MHz": 7.67, "highest_NQR_line_MHz": 2.29}}}, "ground_state": {"method": "r²SCAN", "program": "dft", "energy_above_hull_meV_per_atom": 33, "magnetic_order": "none"}, "notes_on_the_results": {"notes": ["By Löwdin's projections, B1's p orbital along the axis of Vzz holds 0.55 electrons, and the two across it 0.60 each on average; B2's p orbital along the axis of Vzz holds 0.61 electrons, and the two across it 0.57 each on average. These counts move charge from anions to cations, so they compare only between sites with like neighbours, and to about 0.03 electron. In our tests an imbalance of under 0.2 electron followed the gradient poorly.", "Where the asymmetry is near 1, Vzz's sign and axis say little."]}, "run_times": {"this_property": ["r²SCAN single point with electric field gradients (24 atoms, 196 k-points): 24 s on 4 vCPUs (AMD EPYC).", "r²SCAN single point (24 atoms, 196 k-points): 36 s on 4 vCPUs (AMD EPYC).", "Together these used 4.0 vCPU-minutes."]}}